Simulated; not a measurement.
{"formula": "TlCa2TaO6", "space_group": "R3", "property": "spin–orbit splittings at the band edges", "method": {"name": "r²SCAN with spin–orbit coupling", "program": "dft", "known_error": "In our tests on 11 semiconductors with no atom heavier than tellurium, r²SCAN's split-off energies were typically 5% under the measured ones (in Carrier and Wei, arXiv:cond-mat/0403409), while its gaps are usually too narrow, and its spin splittings have had only one test against measurement (Sakano et al., arXiv:1205.3005)."}, "notes": ["The bands, and so the gap, were made self-consistent with spin–orbit coupling, with no atom moved.", "Coordinates of k are in the reciprocal axes of the conventional cell.", "The remaining notes are on the crystal's structure and ground state.", "The gap in r²SCAN is typically 20 to 30% too narrow, by our tests."], "structure": {"cell": {"a": 5.674, "c": 14.448}, "sites": [["Tl", "3a", 0, 0, 0], ["Ca", "3a", 0, 0, 0.2258], ["Ca", "3a", 0, 0, 0.7285], ["Ta", "3a", 0, 0, 0.5078], ["O", "9b", 0.0307, 0.7422, 0.6013], ["O", "9b", 0.0676, 0.3425, 0.1098]], "relaxed_in": "r²SCAN", "starting_structure": "a calculated one from the Alexandria database"}, "values": {"r²SCAN_gap_without_the_coupling_eV": 2.99, "r²SCAN_gap_with_the_coupling_eV": 2.96, "valence_top_at": "near k = (0, 0, 1)", "conduction_bottom_at": "zone-boundary point k = (0, 0.5, 1)", "valence_spin_splitting_meV": 50, "conduction_spin_splitting_meV": 0, "conduction_spin_splitting_coefficient_α_eV_Å": 0.12}, "ground_state": {"method": "r²SCAN", "program": "dft", "energy_above_hull_meV_per_atom": 32, "magnetic_order": "none"}, "notes_on_the_results": {"notes": ["Without the coupling, neither edge is a threefold level that lies clear of the other bands, so no split-off energy is given.", "Spins at the valence edge: the band's two branches lie 50 meV apart, with their spins along [0 0 1]. The edge is a valley away from the k-points at which time reversal makes them meet, so it has no linear coefficient. Of such points the band comes nearest to the edge at the zone-boundary point k = (0.5, 0, 0.5), 50 meV lower, near which its branches part by 2αk, with α of 0.12 eV Å roughly along [2 2 −1], under 0.05 roughly along [1 −2 0], and next to nothing at right angles to both.", "Spins at the conduction edge: the band's two branches lie within 1 meV of each other. Near the zone-boundary point k = (0, 0.5, 1) they part by 2αk, with a linear coefficient α of 0.12 eV Å roughly along [1 3 0], 0.08 roughly along [3 1 −1], and next to nothing at right angles to both. The spins point towards the point or away from it, in a radial pattern, one way where k lies roughly along [3 0 1] and the other way where it lies across that. Their component along any one axis makes up at most 70% of their squared length, with each direction of k weighted by its splitting squared. The points that are equivalent to it, or nearly, have other axes, and over them all the share is 37%. Rashba's pattern makes up 2% of the spins' squared length, with the same weights."]}, "run_times": {"this_property": ["r²SCAN+SOC single point with band energies (10 atoms, 4×4×4 k-mesh, with a search for the band edges over many further k-points): 14 s on 16 vCPUs (Intel Xeon)."]}}